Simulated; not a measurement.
{"property": "energy of a planar fault", "host": "CdTe", "host_structure": "zinc-blende", "fault": "coherent twin boundary on (1 1 1)", "condition": "2×10²⁰ free electrons per cm³", "series": ["The coherent twin boundary on (1 1 1) in zinc-blende CdTe, by free carriers"], "definition": "The energy is the excess over the perfect crystal, for each unit of the fault's area. The twin is a rotated one, which keeps the crystal's polarity. The carriers have a uniform background of opposite charge in place of dopants, in the neutral crystal's lattice. The smearing weakens their binding, and a deep level can draw only on the carriers of this short cell.", "method": "r²SCAN, with plane waves and PAW, in a periodic cell of 36 atoms with no vacuum, and two boundaries in its 68 Å. The stacking defines the structure, so none was searched for. The atoms and the cell relaxed along the normal, keeping the threefold symmetry. The plane waves faded out smoothly about a cutoff of 390 eV, with Gaussian smearing of 0.1 eV, and energies are taken to zero width. It was relaxed on 11×11×1 k-points, and its energy is on 22×22×2. The DFT code's search for lower electronic states ran on each final structure, and included magnetic ones. HSE06, PBEsol and LDA repeated it as single points on r²SCAN's structures, at 300, 300 and 300 eV. The structures were scaled by 0.990 for PBEsol and 0.977 for LDA, which brings the pure host to that functional's own volume. HSE06 took the coarser mesh, and its energies add r²SCAN's change from that to the finer one. There is no spin–orbit coupling, and no vibration or temperature. Neighbours are listed out to 3.46 Å, or to 1.22 times the nearest one's distance if that is more.", "known_errors": "Against measured intrinsic, I2 and single Shockley faults in 20 semiconductors, the median error was 10% (6 mJ/m²) in r²SCAN, 11% in HSE06, 18% in PBEsol and 29% in LDA. r²SCAN missed by a factor of 1.7 to 4.6 in ZnO, where it was low, and in GaN, InN, BeO, ZnS and ZnSe, where it was high. Other stackings' energies weren't checked. Cells half as long again moved 14 faults' energies by 1.2 mJ/m² (0.5%) on average, and at most by 9 (2.5%). The effect of strain or of carriers hasn't been checked against measurements.", "fault_energy_mJ_per_m2": {"r2SCAN": 5.4, "HSE06": 5.3, "PBEsol": 6.7, "LDA": 8.0}, "agreement": "The methods agree on the sign. They span 2.7, or 43% of their mean size.", "at_the_fault_r2SCAN": {"energy_for_each_cell_of_the_plane_meV": 6.3, "area_of_that_cell_ang2": 18.62, "on_the_coarser_mesh_mJ_per_m2": 5.1, "expansion_along_the_normal_ang": 0.01, "layers_by_cubic_or_hexagonal_stacking": "cccchcccccccchcccc", "nearest_inequivalent_atoms": [{"element": "Cd", "height_ang": -5.21, "stacking": "cubic", "neighbours_ang": "4 Te at 2.839", "bader_charge_e": 0.61}, {"element": "Te", "height_ang": -2.37, "stacking": "cubic", "neighbours_ang": "4 Cd at 2.841", "bader_charge_e": -0.63}, {"element": "Cd", "height_ang": -1.42, "stacking": "hexagonal", "neighbours_ang": "4 Te at 2.842", "bader_charge_e": 0.61}, {"element": "Te", "height_ang": 1.42, "stacking": "hexagonal", "neighbours_ang": "3 Cd at 2.840, 1 Cd at 2.845", "bader_charge_e": -0.63}, {"element": "Cd", "height_ang": 2.37, "stacking": "cubic", "neighbours_ang": "4 Te at 2.840", "bader_charge_e": 0.61}, {"element": "Te", "height_ang": 5.21, "stacking": "cubic", "neighbours_ang": "4 Cd at 2.840", "bader_charge_e": -0.62}]}, "perfect_crystal_r2SCAN": {"space_group": "F-43m (216)", "unstrained_cell_to_which_the_indices_refer": {"a_ang": 6.558, "b_ang": 6.558, "c_ang": 6.558, "alpha": 90.0, "beta": 90.0, "gamma": 90.0}, "bulk_modulus_at_fixed_shape_and_sites_GPa": 40, "unstrained_gap_eV": 1.17, "atoms": [{"element": "Te", "neighbours_ang": "4 Cd at 2.839", "bader_charge_e": -0.62}, {"element": "Cd", "neighbours_ang": "4 Te at 2.839", "bader_charge_e": 0.61}]}, "structure_r2SCAN": {"space_group": "P6_3mc (186)", "cell_ang": [[4.637, 0.0, 0.0], [2.318, 4.016, 0.0], [0.0, 0.0, 68.168]], "atoms_ang": ["Cd 0.000 0.000 -0.011", "Te 0.000 0.000 2.829", "Cd 4.637 2.677 3.775", "Te 4.637 2.677 6.615", "Cd 2.318 1.339 7.561", "Te 2.318 1.339 10.401", "Cd 0.000 0.000 11.347", "Te 0.000 0.000 14.187", "Cd 4.637 2.677 15.138", "Te 4.637 2.677 17.983", "Cd 0.000 0.000 18.931", "Te 0.000 0.000 21.769", "Cd 2.318 1.339 22.716", "Te 2.318 1.339 25.555", "Cd 4.637 2.677 26.502", "Te 4.637 2.677 29.341", "Cd 0.000 0.000 30.288", "Te 0.000 0.000 33.127", "Cd 2.318 1.339 34.074", "Te 2.318 1.339 36.913", "Cd 4.637 2.677 37.860", "Te 4.637 2.677 40.699", "Cd 0.000 0.000 41.645", "Te 0.000 0.000 44.485", "Cd 2.318 1.339 45.431", "Te 2.318 1.339 48.271", "Cd 4.637 2.677 49.222", "Te 4.637 2.677 52.067", "Cd 2.318 1.339 53.015", "Te 2.318 1.339 55.853", "Cd 0.000 0.000 56.800", "Te 0.000 0.000 59.639", "Cd 4.637 2.677 60.586", "Te 4.637 2.677 63.425", "Cd 2.318 1.339 64.372", "Te 2.318 1.339 67.211"]}, "notes_on_the_results": {"doubts": ["In HSE06 the DFT code warned of excitonic_instability. That is a numerical caution on a cell with little or no gap, and not a finding."]}, "run_times": ["r²SCAN relaxation of the perfect crystal, in the DFT code (2 atoms): 9 s on 8 vCPUs (AMD EPYC).", "r²SCAN relaxation of a fault, with single points of it and of the perfect crystal, in the DFT code (36 atoms): 658 s on 16 vCPUs (Intel Xeon).", "HSE06 single points on r²SCAN's structures, in the DFT code (36 atoms): 1,272 s on 16 vCPUs (AMD EPYC).", "PBEsol search for the perfect crystal's volume, in the DFT code (2 atoms): 4 s on 8 vCPUs (AMD EPYC).", "PBEsol single points on r²SCAN's structures, in the DFT code (36 atoms): 201 s on 16 vCPUs (AMD EPYC).", "LDA search for the perfect crystal's volume, in the DFT code (2 atoms): 3 s on 8 vCPUs (AMD EPYC).", "LDA single points on r²SCAN's structures, in the DFT code (36 atoms): 198 s on 16 vCPUs (AMD EPYC)."]}